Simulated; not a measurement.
{"material": "amorphous Al₇₂Ti₁₅Te₁₃ oxide", "family": "optical oxide films and glasses", "design": {"base": "Al", "second": "Te", "second_percent": 13, "third": "Ti", "third_percent": 15, "fourth": null, "fourth_percent": 0}, "nominal_atomic_percent": {"Al": 27.27, "O": 62.12, "Te": 4.92, "Ti": 5.68}, "method": "One cell of this glass, which learned potentials quenched from the melt and DFT then relaxed. One cell's values scatter about the glass's. Springs kept the hot anions from pairing. So fast a quench leaves more disorder than a real glass has, and the composition may really crystallise or unmix. VASP then calculated the cells in r²SCAN+rVV10 at one k-point, without spin. A learned potential proposes how the ions follow a strain or a field, and directions in which it slides are pinned. That can leave one cell's modulus a fifth too high. The moduli are Voigt's averages, an upper bound. Neighbours are counted within 1.32 times the cation's usual distance to its three nearest anions, and their means are over the cations. The mean bond length averages each kind of bond's median. The formation energy is from the elements' crystals and molecules, with no correction. The electrons' responses are plain r²SCAN's. The spectrum is of independent electrons on a finer mesh, with the empty bands raised by HSE06's shift. Tauc's line is fitted where α is 30,000 to 200,000 per cm, and no gap is given where it ends well below the cells' lowest transitions. The index is at 633 nm, from ε∞ in a finite field, with that spectrum's dispersion.", "check_against_measurements": {"summary": "Against measurements on dense films and bulk glasses of oxides and oxynitrides, this method's mean error, and its root-mean-square error in a change, were: density 1% low and 5% (45 cases); Young's modulus 18% low and 21% (29 cases); index 1% high and 3% (34 cases); dielectric constant κ 3% low and 37% (76 cases); Tauc gap 13% low and 23% (31 cases, and 1 with no value). Over amorphous materials of all sorts, they were 1% high and 2% for 50 bond lengths, and 1% high and 13% for 53 coordination numbers. No formation energy or thermal conductivity was compared.", "properties": {"density": {"bar": "met", "least_change_taken_as_resolved": "12%"}, "Young's modulus": {"bar": "missed, with an error in a change of 21% (23% among films), against a bar of 11% and 64% for predicting no change", "least_change_taken_as_resolved": "26%"}, "refractive index": {"bar": "missed, with an error in a change of 4.1% among films, against a bar of 3.5% and 19% for predicting no change", "least_change_taken_as_resolved": "7%"}, "dielectric constant κ": {"bar": "missed, with an error in a change of 37% (45% among films), against a bar of 15% and 90% for predicting no change", "least_change_taken_as_resolved": "57%"}, "Tauc gap": {"bar": "missed, with an error in a change of 23%, against a bar of 9% and 39% for predicting no change", "least_change_taken_as_resolved": "26%"}, "mean bond length": {"bar": "missed, with an error in a change of 2.7% among films, against a bar of 2% and 22% for predicting no change", "least_change_taken_as_resolved": "4%"}, "mean coordination number": {"bar": "missed, with an error in a change of 13% (15% among films), against a bar of 10% and 69% for predicting no change", "least_change_taken_as_resolved": "17%"}}}, "atoms_in_the_cell": {"Al": 28, "O": 64, "Te": 5, "Ti": 6}, "density_g_per_cm3": 3.796, "youngs_modulus_gpa": 139.373, "mean_coordination": 4.744, "mean_bond_length_angstrom": 1.863, "formation_energy_ev_per_atom": -2.902, "static_dielectric_constant": 13.23, "refractive_index": 1.899, "tauc_gap_ev": 4.521, "bulk_modulus_gpa": 108.18, "shear_modulus_gpa": 54.219, "electronic_dielectric_constant": 3.487, "hse06_gap_between_levels_at_gamma_ev": 4.538, "failures": [], "structure_from_the_learned_potential": {"cubic_cell_side_angstrom": 10.571, "positions_angstrom": {"Al": [[4.732, 3.504, 10.167], [1.555, 1.641, 8.001], [2.345, 6.605, 5.867], [6.615, 3.328, 4.255], [3.989, 7.731, 2.719], [5.649, 5.319, 2.096], [8.482, 9.864, 10.334], [8.209, 5.279, 5.83], [3.195, 4.2, 7.988], [8.694, 5.832, 3.135], [9.485, 10.172, 7.374], [4.783, 2.247, 6.951], [7.126, 8.015, 2.273], [7.515, 2.206, 0.382], [0.764, 7.985, 10.373], [10.114, 8.882, 2.129], [3.702, 9.251, 9.764], [6.687, 4.321, 8.571], [4.566, 7.044, 7.922], [8.97, 8.185, 4.55], [1.675, 9.133, 7.958], [10.26, 7.299, 6.985], [0.814, 4.222, 6.044], [1.496, 1.792, 3.692], [2.274, 3.126, 0.749], [1.546, 9.133, 4.597], [4.903, 2.023, 2.202], [5.734, 10.168, 1.318]], "O": [[3.968, 2.481, 0.809], [7.182, 8.338, 4.17], [6.45, 3.086, 9.882], [6.403, 1.34, 1.39], [7.819, 5.388, 9.662], [4.907, 5.088, 0.489], [8.88, 7.753, 2.63], [3.477, 2.214, 3.57], [1.966, 0.284, 4.513], [9.321, 0.029, 2.319], [0.368, 7.966, 8.473], [2.918, 4.037, 9.813], [8.673, 6.526, 7.434], [5.195, 3.272, 5.433], [5.606, 3.636, 2.794], [9.895, 8.972, 0.302], [5.405, 8.535, 2.126], [4.944, 3.718, 8.188], [4.813, 0.333, 2.813], [7.281, 9.266, 0.89], [4.697, 10.322, 10.546], [7.177, 6.185, 2.062], [7.769, 4.592, 4.16], [0.615, 2.983, 7.359], [2.002, 6.353, 4.066], [4.074, 7.048, 6.166], [8.446, 9.543, 8.623], [3.2, 5.946, 8.331], [9.198, 6.479, 4.829], [9.171, 3.286, 9.089], [1.659, 8.35, 6.206], [7.529, 3.929, 7.057], [5.146, 9.358, 5.293], [4.258, 7.586, 9.662], [5.848, 0.982, 7.658], [10.227, 5.431, 2.327], [0.959, 7.92, 1.706], [1.568, 3.384, 4.577], [10.533, 8.99, 3.934], [4.967, 6.413, 3.506], [8.965, 1.189, 6.793], [3.209, 6.892, 1.471], [0.33, 3.103, 0.51], [8.725, 1.044, 10.401], [9.627, 4.108, 5.912], [4.174, 0.861, 5.913], [1.384, 6.276, 10.446], [7.402, 1.781, 4.031], [3.069, 2.395, 7.56], [0.719, 0.065, 7.656], [2.292, 4.472, 1.926], [10.287, 1.883, 4.004], [1.712, 1.558, 9.773], [9.444, 8.789, 6.232], [6.661, 6.241, 5.797], [1.643, 1.64, 1.897], [3.104, 8.807, 3.787], [6.01, 6.003, 8.283], [0.776, 5.968, 6.526], [8.373, 3.564, 1.151], [2.767, 4.651, 6.222], [1.961, 9.187, 9.845], [5.961, 8.364, 7.633], [3.497, 9.562, 7.945]], "Te": [[8.909, 0.662, 4.105], [3.448, 4.009, 4.349], [0.328, 1.146, 0.497], [9.463, 4.548, 10.551], [7.429, 7.254, 8.731]], "Ti": [[5.115, 10.058, 7.057], [3.205, 6.054, 10.361], [5.68, 7.393, 5.042], [3.952, 10.528, 4.354], [9.176, 2.917, 7.29], [1.398, 6.088, 2.296]]}}, "structure_relaxed_by_dft": {"cubic_cell_side_angstrom": 10.577, "positions_angstrom": {"Al": [[4.728, 3.5, 10.168], [1.55, 1.63, 8.014], [2.35, 6.618, 5.871], [6.613, 3.328, 4.273], [3.983, 7.757, 2.717], [5.642, 5.32, 2.095], [8.485, 9.867, 10.33], [8.211, 5.274, 5.84], [3.189, 4.192, 7.997], [8.698, 5.828, 3.149], [9.501, 10.17, 7.381], [4.777, 2.246, 6.955], [7.132, 8.016, 2.271], [7.509, 2.198, 0.386], [0.772, 7.993, 10.38], [10.11, 8.892, 2.132], [3.729, 9.248, 9.752], [6.685, 4.31, 8.574], [4.578, 7.035, 7.908], [8.982, 8.191, 4.559], [1.689, 9.123, 7.963], [10.257, 7.295, 7.0], [0.824, 4.231, 6.055], [1.478, 1.816, 3.696], [2.278, 3.153, 0.774], [1.54, 9.149, 4.608], [4.902, 2.032, 2.213], [5.743, 10.176, 1.323]], "O": [[3.968, 2.494, 0.821], [7.189, 8.333, 4.188], [6.447, 3.077, 9.889], [6.405, 1.338, 1.411], [7.827, 5.355, 9.654], [4.907, 5.087, 0.485], [8.881, 7.754, 2.638], [3.471, 2.226, 3.594], [1.941, 0.302, 4.517], [9.285, 0.019, 2.344], [0.368, 7.967, 8.482], [2.912, 4.044, 9.824], [8.653, 6.539, 7.433], [5.18, 3.267, 5.434], [5.606, 3.644, 2.804], [9.916, 9.006, 0.301], [5.414, 8.557, 2.151], [4.942, 3.715, 8.196], [4.777, 0.337, 2.797], [7.291, 9.265, 0.891], [4.728, 10.321, 10.532], [7.174, 6.181, 2.078], [7.787, 4.576, 4.167], [0.626, 2.974, 7.35], [2.006, 6.371, 4.076], [4.076, 7.055, 6.162], [8.446, 9.527, 8.619], [3.213, 5.942, 8.33], [9.19, 6.482, 4.841], [9.23, 3.288, 9.102], [1.679, 8.362, 6.211], [7.542, 3.923, 7.064], [5.14, 9.372, 5.258], [4.286, 7.582, 9.653], [5.872, 0.979, 7.61], [10.24, 5.444, 2.35], [0.948, 7.917, 1.705], [1.566, 3.408, 4.575], [10.538, 8.992, 3.934], [4.956, 6.421, 3.495], [8.995, 1.188, 6.802], [3.216, 6.913, 1.464], [0.347, 3.13, 0.522], [8.712, 1.04, 10.394], [9.641, 4.129, 5.936], [4.144, 0.849, 5.933], [1.392, 6.278, 10.441], [7.393, 1.778, 4.052], [3.072, 2.379, 7.591], [0.727, 0.052, 7.662], [2.308, 4.495, 1.947], [10.268, 1.903, 3.963], [1.679, 1.545, 9.79], [9.468, 8.784, 6.24], [6.642, 6.207, 5.775], [1.653, 1.658, 1.899], [3.089, 8.839, 3.771], [6.02, 5.997, 8.279], [0.786, 5.978, 6.543], [8.387, 3.552, 1.138], [2.774, 4.636, 6.229], [1.993, 9.167, 9.841], [5.985, 8.342, 7.597], [3.521, 9.539, 7.933]], "Te": [[8.908, 0.672, 4.115], [3.444, 4.021, 4.357], [0.322, 1.186, 0.52], [9.455, 4.554, 10.548], [7.414, 7.259, 8.724]], "Ti": [[5.125, 10.057, 7.018], [3.214, 6.063, 10.359], [5.688, 7.39, 5.028], [3.923, 10.559, 4.348], [9.197, 2.921, 7.299], [1.393, 6.1, 2.311]]}}, "run_times": ["melt and quench on the learned potential PET-MAD-S 1.6, 6 runs (100 to 103 atoms): 3,271 to 4,920 s each on 4 vCPUs (AMD EPYC, Intel Xeon).", "r²SCAN+rVV10 relaxation in VASP, 6 runs (100 to 103 atoms): 295 to 1,176 s each on 16 vCPUs (AMD EPYC, Intel Xeon).", "r²SCAN response to a field in VASP, 4 runs (100 to 103 atoms): 677 to 1,210 s each on 16 vCPUs (AMD EPYC, Intel Xeon).", "r²SCAN+rVV10 force constants in VASP, 4 runs (100 to 103 atoms): 484 to 723 s each on 16 vCPUs (AMD EPYC, Intel Xeon).", "r²SCAN+rVV10 elastic constants in VASP, 6 runs (100 to 103 atoms): 772 to 1,123 s each on 16 vCPUs (AMD EPYC, Intel Xeon).", "HSE06 levels in VASP, 4 runs (100 to 103 atoms): 116 to 171 s each on 16 vCPUs (AMD EPYC, Intel Xeon).", "r²SCAN optical spectrum in VASP, 4 runs (100 to 103 atoms): 434 to 626 s each on 16 vCPUs (AMD EPYC, Intel Xeon)."]}